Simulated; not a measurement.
{"formula": "La3MgIr", "space_group": "P-1", "property": "orbital make-up of the electronic states", "method": {"name": "r²SCAN, with Löwdin's projections of the states", "program": "our DFT code", "known_error": "In our tests on 61 crystals, our DFT code and VASP agreed within 0.05 eV on a centre and 1 point on a share nine times in ten, but another choice of orbitals often changes a share by 10 to 60% of itself, and typically moves a centre by 0.1 eV, or by 0.3 for an early metal's d and 0.7 for a metal's p."}, "notes": ["Our DFT code projects the states on free atoms' orbitals, made orthogonal by Löwdin's method, and our own script averages over energy, so counts and shares are approximate.", "A shell's centre is the mean energy of the middle 80% of its filled states, over all its element's atoms, and its marks are the means around their 10% and 90% points. Its count includes its share of the bonds, so a formally empty shell has one too.", "Energies are from the Fermi level, and states are counted down to −12 eV, or −17 for La 5d. A shell may have gaps between its marks, so its centre is a mean and needn't be a level. Weight in a distant band can pull a mark far out, and the centre too.", "Densities of states are of both spins, and are converged to about 5%, except beside narrow peaks and in dips. Those at the Fermi level are averaged over about 0.1 eV, so beside a steep edge they take in its tail.", "The rest of the states lies in shells that aren't named, such as most elements' outer s, or in no orbital, as between the atoms. Most metals' empty p shells aren't projected on, so their neighbours' counts and shares take in part of that weight.", "The d shell of La is wide enough to take in part of the neighbours' states, so its weight in the filled states and at the Fermi level can be too high.", "The f shell of La is empty in the free atom, so its count is mixed in from other states, and its weight in the filled states and at the Fermi level depends much on the projection.", "These states are calculated without spin–orbit coupling, which would split Ir 5d."], "structure": {"cell": {"a": 6.065, "b": 6.963, "c": 8.888, "alpha": 100.79, "beta": 104.04, "gamma": 114.58}, "sites": [["La", "2i", 0.0705, 0.1755, 0.3145], ["La", "2i", 0.2798, 0.8202, 0.0917], ["La", "2i", 0.3564, 0.456, 0.764], ["Mg", "2i", 0.3194, 0.7586, 0.4771], ["Ir", "2i", 0.2403, 0.1729, 0.9792]], "relaxed_in": "r²SCAN", "starting_structure": "a calculated one from the Open Quantum Materials Database"}, "values": {"filled_shells": {"La 5d": {"electrons_per_atom": 2.3, "centre_eV": -1.67, "lower_mark_eV": -3.6, "upper_mark_eV": -0.2}, "La 4f": {"electrons_per_atom": 0.2, "centre_eV": -1.81, "lower_mark_eV": -3.4, "upper_mark_eV": -0.2}, "Ir 5d": {"electrons_per_atom": 7.9, "centre_eV": -2.86, "lower_mark_eV": -3.6, "upper_mark_eV": -1.9}}, "states_at_the_fermi_level_per_eV_per_atom": 0.87, "mean_states_per_eV_per_atom_in_ranges_from_the_fermi_level": {"−1.5 to 0 eV": 0.79, "−0.3 to 0 eV": 0.82, "0 to 0.3 eV": 0.97, "0 to 1.5 eV": 1.22}, "shares_at_the_fermi_level_percent": {"La 5d": 69, "La 4f": 7, "Ir 5d": 5, "the rest": 19}, "states_at_the_fermi_level_per_eV_per_atom_of_its_element": {"La 5d": 1.0, "La 4f": 0.097, "Ir 5d": 0.21}}, "ground_state": {"method": "r²SCAN", "program": "our DFT code", "energy_above_hull_meV_per_atom": 55, "magnetic_order": "none"}, "notes_on_the_results": {"notes": ["Within 1.5 eV of the Fermi level the density of states, per eV and atom and averaged over about 0.1 eV, is highest (1.85) at the upper end of that range. Within 1.5 eV of the Fermi level it is lowest (0.29) at the lower end of that range."]}, "run_times": {"this_property": ["Our DFT code, r²SCAN single point with density of states (10 atoms, 210 k-points, 1,144-point k-mesh for the density of states): 98 s on 16 vCPUs (AMD EPYC)."]}}